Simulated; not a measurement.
{"material": "amorphous SiO₂/largely crystalline HfO₂ with an oxide layer of 75% Sr and 25% Ho", "family": "dipole layers between amorphous silica and largely crystalline hafnia", "design": {"dopant": "Sr", "codopant": "Ho", "share": 25}, "added_cations_1e14_per_cm2": {"Ho": 1.81, "Sr": 5.44}, "method": "Learned potentials made this structure. NEP89 quenched the two films, and PET-MAD relaxed them, and then, with every mass set to 25 u, melted the middle of the stack at 5000 K, held it at 3200 K for 4.5 ps, cooled it to 1400 K in 9 ps and then to 100 K, and relaxed it. r²SCAN in our DFT code at 500 eV (PAW, Γ point, dipole correction) then relaxed it for up to 12 steps, towards 0.12 eV/Å. Atoms tagged 0 stayed where the potentials put them, and those tagged 2 moved as one body. The undoped stacks' and crystalline oxides' values were calculated beforehand in our DFT code, with the same PAW files. A threshold shift is the vacuum step of a blank, which is the same stack with a layer of HfO₂, less this stack's. The learned potential is poor for open 4f shells, so it melted Y in place of Ho, and only the DFT relaxation tells the two apart. There Ho is trivalent, with its 4f electrons held in the core, so their levels are left out of the gap.", "check_against_measurements": "This method missed its check: for six elements, differences between mean shifts were 0.32 V off, where 0.25 was allowed and predicting no change gives 0.44. That supports a large change's direction, and not its size. The other quantities are unchecked. No measured shift was compared for Ho. Measured with Sr alone, in other stacks: the most negative of five caps of unknown dose (Kirsch et al., Applied Physics Letters, 2008), whose shifts were 0.25 to 0.6 V in size (Sivasubramani et al., VLSI Symposium 2007).", "limits": "There is no silicon channel, gate metal or fixed charge, and the layer was put at the interface by hand. The potentials have no explicit long-range electrostatics. PET-MAD's energies favour large dipoles more than r²SCAN's do, so it probably exaggerates differences between layers. The slab's free faces can set its gap. The melt's height is fixed by an assumed volume for each oxide, which the added thickness mostly repeats.", "note": "This is one small glass. Its step scatters from glass to glass by 0.6 to 1.2 V, depending on the layer, so only the mean of many is a prediction. A state's shares are as our DFT code divides it among the atoms, and another division would give other shares.", "caution": "Some of these results are doubtful; see the notes after them.", "zero_of_the_shifts": "The blank only adds HfO₂ to HfO₂, which should shift nothing, yet its vacuum step lies 0.26 ± 0.05 V from that of the stack with no layer, for an unknown cause. So the zero of these shifts is unsure by about that much, and those from the blank were mostly more negative than the measured ones.", "threshold_shift_of_all_cells_V": {"mean": -0.954, "standard_error": 0.081, "cells": 128, "mean_from_the_stack_with_no_layer": -0.689}, "r2SCAN": {"vacuum_step_hafnia_less_silica_eV": -1.655, "slab_gap_eV": 3.098, "highest_filled_state_shares": {"O": 0.96, "Si": 0.02, "Hf": 0.0, "Ho": 0.0, "Sr": 0.02}, "lowest_empty_state_shares": {"O": 0.39, "Si": 0.0, "Hf": 0.61, "Ho": 0.0, "Sr": 0.0}, "threshold_shift_V": 0.638, "largest_force_left_eV_per_angstrom": 0.061, "dopants": {"Ho": {"effective_coordination_number": 6.13, "oxygen_bond_angstrom": 2.271, "share_of_its_oxygens_on_Si": 0.67, "share_of_its_oxygens_on_Hf": 0.42}, "Sr": {"effective_coordination_number": 4.82, "oxygen_bond_angstrom": 2.512, "share_of_its_oxygens_on_Si": 0.7, "share_of_its_oxygens_on_Hf": 0.52}}, "Si_O_Si_bridges": 37, "oxygens_on_one_Si": 23, "O_O_bonds": 0}, "structure_from_the_learned_potentials": {"cell_angstrom": [10.5, 10.5, 29.0], "elements": "O Si O O O Si Si Si Si O O Si O O O O Si O O O O O O Si O Si O O O O O Si O O O O Si O O Si O O Si O Si Si O O O Si Si Si Si O Si Si O Si O O O Si Si O O O O O O O O O O Hf O O O Hf Hf Hf O O O Hf O O O O Hf Hf Hf Hf O Hf Hf O O O O O Hf Hf O O O Hf Hf Hf O O O O O O O Hf O O O O O O O Hf O O Hf Hf Hf O O Hf O O O O Hf O O O O O O Hf Ho O Sr O Sr O Ho O Sr O O O Sr Sr O Sr O", "tags": "10011101111111000001100011010111011110101011100001010001110100000111000122221112212121111111212211222121222122221112111221121212211122112211221211111111111111111", "positions_angstrom": [[3.574, 6.615, 13.252], [4.524, 10.298, 5.799], [1.972, 4.996, 6.345], [3.357, 10.396, 9.824], [3.504, 2.588, 10.233], [6.525, 3.845, 12.105], [3.104, 3.962, 6.915], [7.122, 4.662, 16.476], [6.268, 7.857, 10.213], [7.519, 9.07, 18.024], [6.603, 4.188, 17.987], [0.782, 9.213, 11.717], [7.772, 0.708, 12.181], [7.264, 4.235, 10.706], [4.598, 0.019, 7.437], [3.506, 0.895, 5.136], [0.924, 6.164, 6.81], [7.426, 4.479, 6.192], [9.435, 8.549, 8.509], [7.71, 6.176, 16.487], [9.671, 9.385, 12.036], [1.912, 10.171, 6.74], [0.801, 6.593, 8.379], [9.848, 1.529, 6.143], [1.467, 8.2, 12.803], [8.378, 8.03, 19.018], [3.828, 8.836, 5.575], [7.334, 8.795, 11.041], [4.62, 3.964, 6.248], [1.325, 3.907, 10.103], [3.58, 5.215, 10.959], [10.433, 7.527, 9.428], [3.237, 8.404, 8.093], [5.486, 2.669, 12.375], [5.731, 5.197, 12.615], [0.904, 8.673, 10.186], [2.754, 7.95, 13.796], [7.57, 10.186, 7.392], [5.849, 4.471, 15.562], [2.565, 8.672, 6.619], [9.496, 1.688, 14.016], [9.697, 3.078, 6.55], [8.006, 1.767, 13.471], [5.158, 7.342, 11.279], [4.473, 6.057, 11.997], [2.15, 1.126, 6.018], [9.974, 0.565, 7.456], [9.91, 5.659, 6.426], [6.497, 2.114, 6.779], [2.937, 4.054, 9.944], [7.138, 0.727, 6.208], [8.387, 10.016, 11.265], [8.919, 4.444, 6.898], [8.658, 4.427, 8.516], [4.135, 9.626, 8.722], [7.256, 4.953, 9.263], [5.523, 8.896, 9.234], [1.595, 3.775, 14.69], [6.092, 4.233, 8.394], [1.418, 0.186, 11.964], [2.488, 2.455, 6.914], [8.942, 10.105, 8.274], [6.124, 3.7, 6.851], [1.508, 7.546, 6.136], [8.492, 1.073, 5.364], [6.939, 6.553, 9.458], [8.804, 0.193, 9.806], [9.765, 6.609, 10.523], [3.309, 4.565, 8.38], [6.03, 0.002, 5.263], [0.724, 1.404, 5.286], [5.409, 8.617, 16.184], [3.555, 2.775, 22.046], [5.305, 3.892, 22.328], [0.058, 5.302, 21.846], [5.298, 5.263, 23.797], [1.821, 9.799, 20.199], [7.086, 0.357, 19.656], [5.139, 2.511, 18.232], [7.058, 1.309, 23.437], [7.056, 0.052, 21.855], [6.871, 1.417, 17.985], [1.804, 0.012, 23.809], [1.718, 2.981, 17.97], [7.052, 8.026, 22.038], [0.416, 1.62, 18.462], [1.86, 6.597, 19.706], [8.835, 4.406, 20.167], [3.96, 10.273, 15.702], [3.625, 0.087, 19.724], [0.224, 5.526, 19.741], [10.467, 0.101, 19.648], [3.543, 5.303, 21.846], [7.062, 5.146, 19.741], [8.808, 3.89, 22.331], [8.802, 5.265, 23.798], [3.52, 4.158, 17.98], [1.739, 4.018, 20.062], [8.81, 0.013, 23.807], [5.305, 0.013, 23.811], [5.302, 9.143, 22.338], [3.428, 5.359, 19.639], [3.552, 0.051, 21.854], [9.937, 7.359, 15.933], [0.057, 2.776, 22.048], [3.548, 6.554, 23.431], [1.806, 3.893, 22.334], [0.66, 8.892, 16.356], [0.057, 0.053, 21.85], [0.051, 8.027, 22.041], [5.309, 2.456, 23.857], [1.798, 7.706, 23.861], [8.514, 3.869, 16.176], [7.02, 7.106, 19.372], [5.381, 9.335, 20.078], [3.556, 1.306, 23.437], [3.904, 9.664, 17.953], [8.759, 9.088, 20.208], [9.456, 6.847, 18.786], [1.808, 2.455, 23.864], [5.303, 7.703, 23.859], [5.268, 4.28, 20.189], [7.864, 3.367, 12.943], [7.05, 6.556, 23.427], [0.435, 4.716, 17.852], [7.048, 5.302, 21.842], [9.83, 5.466, 16.332], [8.803, 9.144, 22.334], [0.057, 1.304, 23.438], [6.923, 1.441, 14.627], [2.211, 7.666, 15.313], [5.426, 8.346, 18.181], [7.059, 2.777, 22.044], [8.798, 7.706, 23.858], [0.51, 5.005, 14.819], [4.47, 6.655, 18.461], [1.801, 9.144, 22.334], [3.551, 8.026, 22.047], [3.153, 1.757, 18.757], [2.032, 10.338, 15.975], [1.802, 5.264, 23.808], [8.806, 2.456, 23.864], [4.656, 1.594, 16.523], [0.051, 6.558, 23.431], [4.9, 2.748, 14.567], [3.138, 4.176, 14.874], [8.913, 1.492, 16.528], [3.508, 1.148, 14.212], [1.501, 1.402, 9.659], [1.317, 3.017, 13.306], [1.071, 0.954, 14.119], [8.794, 1.171, 19.968], [10.31, 4.624, 11.74], [5.325, 1.41, 19.948], [3.802, 9.165, 13.882], [10.336, 9.375, 18.099], [3.986, 6.033, 16.011], [4.135, 0.764, 11.841], [1.248, 2.73, 15.972], [7.835, 8.508, 15.44], [9.965, 9.976, 15.319]]}, "structure_after_r2SCAN": {"cell_angstrom": [10.5, 10.5, 29.0], "elements": "O Si O O O Si Si Si Si O O Si O O O O Si O O O O O O Si O Si O O O O O Si O O O O Si O O Si O O Si O Si Si O O O Si Si Si Si O Si Si O Si O O O Si Si O O O O O O O O O O Hf O O O Hf Hf Hf O O O Hf O O O O Hf Hf Hf Hf O Hf Hf O O O O O Hf Hf O O O Hf Hf Hf O O O O O O O Hf O O O O O O O Hf O O Hf Hf Hf O O Hf O O O O Hf O O O O O O Hf Ho O Sr O Sr O Ho O Sr O O O Sr Sr O Sr O", "tags": "10011101111111000001100011010111011110101011100001010001110100000111000122221112212121111111212211222121222122221112111221121212211122112211221211111111111111111", "positions_angstrom": [[3.63, 6.704, 13.163], [4.524, 10.298, 5.799], [1.972, 4.996, 6.345], [3.326, 10.391, 9.803], [3.504, 2.591, 10.212], [6.562, 3.892, 12.021], [3.104, 3.962, 6.915], [7.297, 4.877, 16.183], [6.305, 7.864, 10.136], [7.756, 9.408, 17.69], [6.82, 4.441, 17.711], [0.779, 9.257, 11.684], [7.77, 0.694, 12.134], [7.277, 4.38, 10.669], [4.598, 0.019, 7.437], [3.506, 0.895, 5.136], [0.924, 6.164, 6.81], [7.426, 4.479, 6.192], [9.435, 8.549, 8.509], [7.812, 6.415, 16.124], [9.662, 9.37, 12.03], [1.912, 10.171, 6.74], [0.801, 6.593, 8.379], [9.848, 1.529, 6.143], [1.498, 8.266, 12.761], [8.857, 8.358, 18.497], [3.828, 8.836, 5.575], [7.36, 8.788, 10.993], [4.62, 3.964, 6.248], [1.307, 3.89, 10.038], [3.54, 5.215, 10.944], [10.436, 7.534, 9.421], [3.237, 8.404, 8.093], [5.584, 2.665, 12.23], [5.697, 5.171, 12.596], [0.897, 8.694, 10.166], [2.836, 8.054, 13.676], [7.57, 10.186, 7.392], [6.011, 4.557, 15.331], [2.565, 8.672, 6.619], [9.62, 1.803, 13.761], [9.697, 3.078, 6.55], [8.091, 1.83, 13.339], [5.228, 7.277, 11.185], [4.48, 6.052, 11.928], [2.15, 1.126, 6.018], [9.974, 0.565, 7.456], [9.91, 5.659, 6.426], [6.497, 2.114, 6.779], [2.916, 4.046, 9.924], [7.138, 0.727, 6.208], [8.404, 10.013, 11.225], [8.919, 4.444, 6.898], [8.658, 4.427, 8.516], [4.135, 9.626, 8.722], [7.263, 5.009, 9.2], [5.535, 8.941, 9.231], [1.74, 3.943, 14.507], [6.092, 4.233, 8.394], [1.384, 0.242, 11.901], [2.488, 2.455, 6.914], [8.942, 10.105, 8.274], [6.124, 3.7, 6.851], [1.508, 7.546, 6.136], [8.492, 1.073, 5.364], [6.978, 6.619, 9.302], [8.831, 0.213, 9.793], [9.756, 6.634, 10.519], [3.309, 4.565, 8.38], [6.03, 0.002, 5.263], [0.724, 1.404, 5.286], [5.629, 8.77, 15.883], [3.772, 2.962, 21.716], [5.522, 4.078, 21.998], [0.275, 5.488, 21.516], [5.515, 5.449, 23.466], [2.03, 9.936, 19.86], [7.295, 0.538, 19.337], [5.352, 2.731, 17.988], [7.275, 1.495, 23.107], [7.272, 0.239, 21.525], [7.095, 1.713, 17.74], [2.021, 0.199, 23.479], [1.915, 3.114, 17.715], [7.269, 8.212, 21.708], [0.66, 1.654, 18.126], [2.077, 6.754, 19.316], [9.025, 4.662, 19.837], [4.121, 10.404, 15.514], [3.853, 0.242, 19.401], [0.441, 5.67, 19.393], [10.663, 0.224, 19.378], [3.76, 5.489, 21.516], [7.274, 5.455, 19.407], [9.026, 4.077, 22.0], [9.019, 5.452, 23.468], [3.701, 4.351, 17.677], [1.944, 4.183, 19.768], [9.027, 0.2, 23.477], [5.522, 0.2, 23.48], [5.52, 9.33, 22.008], [3.666, 5.542, 19.325], [3.769, 0.238, 21.524], [10.052, 7.596, 15.487], [0.274, 2.962, 21.718], [3.766, 6.74, 23.101], [2.022, 4.08, 22.004], [0.797, 9.023, 16.104], [0.274, 0.24, 21.52], [0.268, 8.214, 21.711], [5.526, 2.642, 23.527], [2.014, 7.893, 23.531], [8.714, 4.124, 15.904], [7.439, 7.378, 18.924], [5.624, 9.5, 19.772], [3.773, 1.493, 23.107], [4.181, 9.804, 17.663], [9.027, 9.226, 19.907], [9.739, 6.932, 18.228], [2.025, 2.642, 23.534], [5.52, 7.89, 23.529], [5.492, 4.462, 19.871], [7.912, 3.428, 12.832], [7.267, 6.743, 23.096], [0.617, 4.79, 17.567], [7.265, 5.488, 21.512], [9.955, 5.755, 16.151], [9.02, 9.33, 22.004], [0.274, 1.491, 23.108], [7.063, 1.507, 14.537], [2.365, 7.796, 15.223], [5.768, 8.507, 17.872], [7.276, 2.963, 21.713], [9.016, 7.892, 23.528], [0.685, 5.182, 14.694], [4.834, 6.803, 18.252], [2.018, 9.33, 22.004], [3.768, 8.213, 21.717], [3.367, 1.942, 18.526], [2.192, 10.448, 15.827], [2.019, 5.45, 23.478], [9.023, 2.643, 23.534], [4.813, 1.748, 16.318], [0.268, 6.744, 23.101], [4.992, 2.866, 14.391], [3.295, 4.306, 14.674], [9.102, 1.754, 16.33], [3.607, 1.271, 14.043], [1.49, 1.408, 9.624], [1.422, 3.177, 13.138], [1.221, 1.132, 13.982], [9.027, 1.326, 19.654], [10.326, 4.635, 11.706], [5.533, 1.57, 19.663], [3.872, 9.279, 13.683], [10.292, 9.322, 17.88], [4.207, 6.165, 15.786], [4.252, 0.764, 11.732], [1.425, 2.836, 15.739], [7.996, 8.822, 14.956], [10.166, 10.219, 15.149]]}, "notes_on_the_results": {"known_limit": "Where our DFT code holds a lanthanide's 4f shell in the core, it uses pslibrary's PAW files with an added f projector. That projector was set by agreement with VASP, so a repeat in VASP isn't wholly independent. "}, "run_times": ["melt and quench of 2 cells with the learned potential PET-MAD, 64 runs (161 atoms): 2,515 to 6,656 s each on 4 vCPUs (AMD EPYC, Intel Xeon).", "r²SCAN relaxation in our DFT code, 128 runs (161 atoms): 128 to 1,848 s each on 16 vCPUs (AMD EPYC, Intel Xeon).", "HSE06 single point in our DFT code, 4 runs (161 atoms): 502 to 836 s each on 16 vCPUs (AMD EPYC, Intel Xeon)."]}